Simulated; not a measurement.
{"formula": "LiVHP2O7", "space_group": "P-1", "property": "effective masses", "method": {"name": "r²SCAN+U without spin–orbit coupling or phonons, as the bare bands' conductivity masses, averaged over each edge's carriers at 300 K", "program": "The DFT code and BoltzTraP2 26.3.1"}, "notes": ["A carrier's mass is the harmonic mean over directions.", "The distance to the next band is the least at one k-point, among the states within 0.1 eV of the edge.", "The moments are held in their order, which a real crystal may have lost at 300 K. Another order, even of nearly the same energy, can halve or double a heavy mass.", "Values are capped at 50 mₑ. A heavier mass is only rough, and the interpolation's noise can make it far too light.", "These masses can depend strongly on the U, and with the same U two codes differed by a quarter in one of our tests. Real carriers in such a crystal may hop as small polarons, which are left out.", "Coordinates of k are in the reciprocal axes of the conventional cell.", "The remaining notes are on the crystal's structure and ground state.", "In our tests on oxides, the gap in r²SCAN with a U missed measured ones by 0.5 eV on average, and was about as often too wide as too narrow.", "r²SCAN+U can choose the wrong magnetic order, or give one to a crystal that really has none."], "caution": "Some of these results are doubtful; see the notes after them.", "structure": {"cell": {"a": 6.385, "b": 6.492, "c": 6.543, "alpha": 69.18, "beta": 86.96, "gamma": 82.57}, "sites": [["Li", "2i", 0.0984, 0.2821, 0.1546], ["V", "2i", 0.3495, 0.403, 0.7203], ["H", "2i", 0.1592, 0.8435, 0.5035], ["P", "2i", 0.1542, 0.7218, 0.2379], ["P", "2i", 0.3968, 0.8602, 0.8216], ["O", "2i", 0.021, 0.381, 0.8248], ["O", "2i", 0.072, 0.8805, 0.3649], ["O", "2i", 0.2429, 0.887, 0.0222], ["O", "2i", 0.2706, 0.7324, 0.7234], ["O", "2i", 0.3266, 0.5493, 0.3664], ["O", "2i", 0.4126, 0.0949, 0.678], ["O", "2i", 0.3999, 0.2737, 0.0703]], "relaxed_in": "r²SCAN+U (U = 1 eV on V)", "starting_structure": "a calculated one from the Materials Project"}, "values": {"electron_mass_mₑ": 0.57, "electron_masses_by_direction_mₑ": {"at 18° from [10−1]": 0.52, "at 15° from [101]": 0.56, "at 10° from b": 0.64}, "electron_density_of_states_mass_mₑ": 0.56, "effective_density_of_conduction_states_at_300_K_per_cm3": 1e+19, "conduction_bottom_at": "Γ", "distance_to_the_next_conduction_band_of_its_spin_eV": 0.64, "hole_mass_mₑ": "over 50", "hole_masses_by_direction_mₑ": {"at 5° from b": "over 50", "at 5° from the normal to the ab plane": "over 50", "at 3° from the normal to the bc plane": "over 50"}, "hole_density_of_states_mass_mₑ": 35, "effective_density_of_valence_states_at_300_K_per_cm3": 5.1e+21, "valence_top_at": "zone-boundary point k = (0, 0, 0.5)", "distance_to_the_next_valence_band_of_its_spin_eV": 0.01}, "ground_state": {"method": "r²SCAN+U", "program": "dft", "energy_above_hull_meV_per_atom": 49, "magnetic_order": "antiferromagnetic"}, "notes_on_the_results": {"notes": ["Holes, whose edge lies at the zone-boundary point k = (0, 0, 0.5): 56 mₑ at 5° from b, 260 at 5° from the normal to the ab plane and 370 at 3° from the normal to the bc plane, with a harmonic mean of 120. Their density-of-states mass, with all bands and valleys, is 34.6 mₑ. At the edge's own wavevector, the next band of its spin lies 0.08 eV lower. Among the states within 0.1 eV of the edge, that vertical distance falls to about 0.01 eV.", "HSE06 puts the valence top at zone-boundary point k = (0.5, 0, 0.5), so the holes' masses may differ from these."], "on_the_method": {"known_error": "We have no test on magnets or on bands as narrow as its holes', whose masses depend strongly on the functional and the U, and whose real carriers often hop as small polarons."}}, "run_times": {"this_property": ["r²SCAN+U single point with band energies, 6 runs (24 atoms, 180 k-points, spin-polarised): from 56 s (bands at 1 k-point) to 2.2 min (bands at 122 k-points) on 16 vCPUs (Intel Xeon), summing to 9.6 min.", "BoltzTraP2, band interpolation and Boltzmann transport (24 atoms, 8 bands, 424 irreducible k-points): 11 s on 4 vCPUs (AMD EPYC).", "Together these used 2.6 vCPU-hours."]}}